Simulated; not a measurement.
{"property": "core-level binding energies and their shifts (XPS)", "surface": "bare CoSi₂(111), ending in a Si–Co–Si trilayer", "species": "NMe3 (trimethylamine), adsorbed whole. Its N is bonded to 1 Si of the surface.", "structure_from": "r²SCAN+rVV10 in our DFT code relaxed it, after a search with a learned potential. It's the lowest structure found in which the adsorbate stays whole, and its reactions, which may lead lower, weren't searched for. In that functional it lies at -1.45 eV from the clean slab and the free adsorbate.", "series": ["Core levels after adsorption of ammonia and the methylamines on bare CoSi₂(111), ending in a Si–Co–Si trilayer, changing the number of methyl groups", "Core levels after adsorption of NMe3 on bare silicides and aluminides, changing the compound"], "slab": "The slab was cut from the bulk crystal, with 3 Si–Co–Si trilayers. The lowest is held at the bulk's places. Here its cell has 54 Si, 27 Co, 3 C, N and 9 H in all, on 1.10 nm², which makes 0.91 of the added species per nm².", "definition": "A binding energy is the energy that takes one electron out of that atom's core shell, with the other electrons relaxed and the nuclei held, as in the main line of an X-ray photoelectron spectrum (XPS). It counts from the Fermi level. For a shift from a gas, the clean face's work function is added. A shift is this line less the other, so that a positive one is a higher binding energy. Its initial-state part is the change in the depth of the shell's Kohn–Sham level without a hole, and its final-state part is the rest, which is negative where the hole is better screened. Satellites, multiplets and vibrations are left out.", "method": "Plane-wave PAW DFT in VASP 6.6.1, in r²SCAN, RPBE and PBEsol, all on that one structure, with a cutoff of 450 eV, real-space projectors, Gaussian smearing of 0.15 eV, a shifted 3×3 mesh, and the Coulomb kernel cut off across the vacuum. The PAW files are Si_GW, Co, C, N_GW and H. Each energy is the difference of two self-consistent total energies, with and without the hole (ΔSCF). The hole is spherical and has no spin, and the rest of the core is frozen. The runs have no spin. The electron goes to the Fermi level. Our own classical correction, for a charge and its mirror image with the calculated dipole, takes out the repulsion of the hole's periodic images. Charges are Bader's, from critic2, and count the hole's own. They're only a rough guide to a shift, since a hole makes its atom's basin swell, and the border between two atoms of one element moves easily. So a species' gain of Bader electrons overstates what the hole draws from the slab, most of all where its atom is bonded to the surface. A bond here is a distance within about 0.4 Å of the sum of two covalent radii.", "scale": "The calculation gives only differences, so each functional is made to match one measured line of each element, which no shift depends on: N 1s at 405.52 eV in NH3 gas (as given by Jana and Herbert, 2023); C 1s at 290.84 eV in CH4 gas (as given by Wang and Chong, 2025); Si 2p3/2 at 107.1 eV in SiH4 gas (our estimate from the 107.3 eV that Ozaki et al., 2016 give for Si 2p, which we take for the doublet's centre); Co 2p3/2 at 778.06 eV from the Fermi level in CoTe₂ (as given by Shelke et al., 2025).", "known_errors": "Our lab check was on faces of metals, clean and with atoms or small molecules. r²SCAN missed 19 measured shifts of the substrate's own top atoms by 0.07 eV on average, or 20% of their mean size (RPBE by 0.06 eV and PBEsol by 0.06 eV), and by 0.1 at most, and had the right sign in 15 of the 15 of 0.2 eV or more. It missed 34 binding energies by 0.20 eV on average, or 0.05% (RPBE by 0.26 eV and PBEsol by 0.27 eV), and by 0.7 at most. In a change of those from one species or surface to another it missed by 0.29 eV, or 23% of the changes' mean size. That met our own marks. It had no case like this one, with such a species on this sort of substrate, so these values' errors may be larger. The scale of Co is set in a metallic crystal, and carries over to other materials less well. On such scales r²SCAN's binding energies of gases were off from measurements by -0.1 to +0.1 eV for Sn, -1.2 to -0.3 eV for Ti, -1.1 to -0.3 eV for Cr, +0.3 to +0.4 eV for Fe and +0.2 to +0.9 eV for Co (at most 0.3%), and no other element was tested. A distance between such a line and another element's has that error too, and shifts between like compounds should be surer. On the molecules by which we chose the PAW files, r²SCAN's shifts differed on average from those of all-electron PySCF, whose whole core relaxes, by 0.04 eV for N (1%; 8 molecules; 0.02 eV in the final-state part alone), 0.05 eV for C (1%; 10 molecules; 0.03 eV in the final-state part alone), 0.18 eV for Si (7%; 6 molecules; 0.11 eV in the final-state part alone) and 0.04 eV for Co (5%; 2 molecules; 0.17 eV in the final-state part alone). In tests on Al, Cu or Ru, a line moved by 0.02 eV on average and 0.07 at most with the holes twice as far apart, at the same coverage (6 holes, in PBEsol); by 0.01 eV on average and 0.02 at most with a finer k-mesh (6 holes, in PBEsol); by 0.04 eV on average and 0.14 at most with a cutoff of 600 eV and exact projectors (6 holes, in r²SCAN). At the top of a tall species the holes' distance moved one by 0.11 eV. No thicker slab of a metal was tested. No shift of a surface species from a free molecule was checked against measurements, and such a one also has the error of the face's vacuum level. The lines are for this coverage, and include the field of the species in the other cells. In three PBEsol tests outside metals, a quarter of the coverage moved a line by 0.14 to 0.37 eV, or 14 to 27% of the species' change to the vacuum level. A line also depends on its structure: bonds 0.02 Å shorter moved one molecule's Hf 4f by 0.22 eV.", "substrate": {"about": "Its own lines are of a hole in a supercell of 81 atoms of the bulk crystal, at the slab's calculated lattice. The scales' crystals have lattices of their own, so even a pure metal's line can differ a little from the one that sets its scale.", "binding_energy_eV": {"Co 2p3/2": {"r²SCAN": 778.54, "RPBE": 778.61, "PBEsol": 778.59}, "Si 2p3/2": {"r²SCAN": 99.39, "RPBE": 99.5, "PBEsol": 99.58}}, "clean_face's_work_function_eV": {"r²SCAN": 5.29, "RPBE": 5.06, "PBEsol": 5.2}, "work_function_with_the_species_in_r²SCAN_eV": 3.95}, "lines": [{"line": "N 1s", "atom": "N1", "which_is": "N in NMe3, bonded to 3 C, and to Si of the surface", "atoms_like_it_with_itself": 1, "bond_lengths_ang": {"C": [1.48, 1.48, 1.48], "surface Si": [2.04]}, "height_over_the_clean_face's_outermost_heavy_atom_ang": 2.1, "binding_energy_eV": {"r²SCAN": 400.59, "RPBE": 400.64, "PBEsol": 400.75}, "shifts": [{"from": "free NMe3's N bonded to 3 C", "eV": {"r²SCAN": 1.14, "RPBE": 0.96, "PBEsol": 1.03}, "initial-state_part_in_r²SCAN_eV": 3.93, "final-state_part_in_r²SCAN_eV": -2.79}], "in_r²SCAN": {"bader_charge_without_and_with_the_hole_e": [-1.28, -1.21], "species'_gain_of_bader_electrons_with_the_hole": 0.32, "correction_for_the_hole's_images_already_included_eV": -0.06}}, {"line": "C 1s", "atom": "C2", "which_is": "C in NMe3, bonded to 3 H and N", "atoms_like_it_with_itself": 3, "bond_lengths_ang": {"H": [1.09, 1.09, 1.09], "N": [1.48]}, "height_over_the_clean_face's_outermost_heavy_atom_ang": 2.6, "binding_energy_eV": {"r²SCAN": 285.79, "RPBE": 285.82, "PBEsol": 285.78}, "shifts": [{"from": "free NMe3's C bonded to 3 H and N", "eV": {"r²SCAN": -0.19, "RPBE": -0.34, "PBEsol": -0.3}, "initial-state_part_in_r²SCAN_eV": 2.03, "final-state_part_in_r²SCAN_eV": -2.22}], "in_r²SCAN": {"bader_charge_without_and_with_the_hole_e": [0.25, -0.83], "species'_gain_of_bader_electrons_with_the_hole": 0.31, "correction_for_the_hole's_images_already_included_eV": -0.08}}, {"line": "Si 2p3/2", "atom": "Si3", "which_is": "surface Si bonded to 3 Co, and to N of the species", "atoms_like_it_with_itself": 1, "bond_lengths_ang": {"Co": [2.29, 2.29, 2.3], "species N": [2.04]}, "height_over_the_clean_face's_outermost_heavy_atom_ang": 0.0, "binding_energy_eV": {"r²SCAN": 99.36, "RPBE": 99.46, "PBEsol": 99.56}, "shifts": [{"from": "the substrate's own line", "eV": {"r²SCAN": -0.03, "RPBE": -0.03, "PBEsol": -0.02}, "initial-state_part_in_r²SCAN_eV": 0.09, "final-state_part_in_r²SCAN_eV": -0.12}], "in_r²SCAN": {"bader_charge_without_and_with_the_hole_e": [0.83, -0.02], "correction_for_the_hole's_images_already_included_eV": 0.0}}], "agreement_of_the_functionals": {"shifts_whose_sign_they_agree_on": 2, "shifts_whose_sign_they_disagree_on": 0, "other_shifts_within_0.1_eV_of_zero_in_one_or_more": 1, "their_mean_span": "0.12 eV, or 26% of the shifts' mean size"}, "clean_face's_top_atoms'_binding_energies_in_r²SCAN_eV": ["Si bonded to 3 Co and 3 Si, 0.0 Å deep: 98.54", "Si bonded to 4 Co and 3 Si, 1.4 Å deep: 99.23", "Si bonded to 4 Co, 2.9 Å deep: 99.33"], "structure": {"about": "In Å, with z along the outward normal. The atoms with lines are numbered, and the rest of the species and the slab's nearest atoms follow.", "cell_ang": [[11.259, 0.0, 0.0], [-5.629, 9.75, 0.0], [0.0, 0.0, 22.0]], "atoms": ["N1 0.00 0.00 0.00", "C2 -1.34 -0.36 0.52", "Si3 0.00 0.00 -2.04", "C 0.98 -0.98 0.52", "C 0.36 1.34 0.52", "H 1.05 -0.88 1.60", "H 0.65 -1.99 0.26", "H 1.96 -0.79 0.07", "H -2.05 0.43 0.26", "H -1.28 -0.47 1.60", "H -1.67 -1.30 0.06", "H 1.39 1.56 0.26", "H 0.24 1.35 1.60", "H -0.29 2.09 0.07", "Co -1.87 1.08 -2.80", "Co 1.88 1.08 -2.80", "Co 0.00 -2.16 -2.80", "Si 1.89 -1.09 -3.52", "Si 0.00 2.17 -3.52", "Si -1.88 -1.09 -3.52", "Si -1.89 3.25 -2.12", "Si 3.75 0.01 -2.12", "Si -1.87 -3.26 -2.12", "Si 1.88 -3.26 -2.14", "Si 1.89 3.26 -2.14", "Si -3.76 0.01 -2.14"]}, "run_times": ["the ground state of a slab in VASP, in PBEsol and then RPBE and then r²SCAN (94 atoms): 1,970 s on 16 vCPUs (AMD EPYC).", "a core hole of a slab in VASP, in PBEsol and then RPBE and then r²SCAN, 3 runs (94 atoms): 1,264 to 2,155 s each on 16 vCPUs (AMD EPYC)."]}